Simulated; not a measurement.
{"formula": "Sr2SmNbO6", "space_group": "P2_1/c", "property": "electric field gradients and quadrupole couplings", "method": {"name": "r²SCAN", "program": "our DFT code", "known_error": "In our tests on 74 crystals, 83 quadrupole couplings of various elements lay typically 10% from the measured ones, and within 25% four times in five, though small ones can be far off."}, "notes": ["The gradients are for atoms at rest. Vzz is the tensor's principal value of largest size. A coupling is the size of eQVzz/h, for the isotope's tabulated quadrupole moment Q (Stone, IAEA, INDC(NDS)-0833, 2021). A site's number counts its element's sites in the structure's order.", "Any hyperfine field from the 4f moments of Sm is left out.", "The remaining notes are on the crystal's structure and ground state.", "Sm is calculated as trivalent, with its 4f electrons held in the core, so their moment and levels are left out. Its PAW file is pslibrary's, regenerated with an added f projector that was set by agreement with VASP.", "Sm's empty 4f level may really lie below the conduction band, and narrow the gap.", "The gap in r²SCAN is usually too narrow, unless a real 4f level lies inside it."], "caution": "Some of these results are doubtful; see the notes after them.", "values": {"sites": {"Sr": {"Vzz_1e21_V_per_m2": -4.99, "asymmetry": 0.11, "isotope": "87Sr", "quadrupole_coupling_size_MHz": 36.8, "highest_NQR_line_MHz": 6.12}, "Sm": {"Vzz_1e21_V_per_m2": null}, "Nb": {"Vzz_1e21_V_per_m2": 1.71, "asymmetry": 0.75, "Vzz_axis": "at 65° to its shortest bond (to O)", "isotope": "93Nb", "quadrupole_coupling_size_MHz": 13.2, "highest_NQR_line_MHz": 2.1}, "O1": {"Vzz_1e21_V_per_m2": -0.8, "asymmetry": 0.51, "isotope": "17O", "quadrupole_coupling_size_MHz": 0.494, "highest_NQR_line_MHz": 0.142}, "O2": {"Vzz_1e21_V_per_m2": 1.31, "asymmetry": 0.66, "isotope": "17O", "quadrupole_coupling_size_MHz": 0.814, "highest_NQR_line_MHz": 0.228}, "O3": {"Vzz_1e21_V_per_m2": 1.22, "asymmetry": 0.81, "isotope": "17O", "quadrupole_coupling_size_MHz": 0.756, "highest_NQR_line_MHz": 0.206}}}, "structure": {"cell": {"a": 5.845, "b": 5.969, "c": 10.15, "beta": 124.89}, "sites": [["Sr", "4e", 0.2599, 0.0428, 0.7491], ["Sm", "2a", 0, 0, 0], ["Nb", "2d", 0.5, 0, 0.5], ["O", "4e", 0.1789, 0.0313, 0.2695], ["O", "4e", 0.2712, 0.6898, 0.0454], ["O", "4e", 0.3653, 0.2258, 0.0515]], "relaxed_in": "r²SCAN", "starting_structure": "a calculated one from the Materials Project"}, "ground_state": {"method": "r²SCAN", "program": "our DFT code", "energy_above_hull_meV_per_atom": 0, "magnetic_order_without_4f_moments": "none"}, "notes_on_the_results": {"notes": ["In 10²¹ V/m², Vzz comes out as +3.78 (asymmetry 0.34) at Sm. That isn't given as a value, since the 4f electrons are frozen as a round shell, which leaves out their own gradient.", "By Löwdin's projections, Nb's d orbitals hold 3.03 electrons, and dxy + dx²−y² − (dxz + dyz)/2 − dz² is +0.01, with z along the axis of Vzz. These counts move charge from anions to cations, so they compare only between sites with like neighbours, and to about 0.03 electron. A positive imbalance makes Vzz more positive, but uneven p orbitals, which aren't counted, often outweigh it.", "Where the asymmetry is near 1, Vzz's sign and axis say little.", "The remaining notes are on the crystal's structure and ground state.", "Learned potentials relaxed some other structures of this formula and put them higher, and DFT didn't calculate them, so one may still be lower."]}, "run_times": {"this_property": ["Our DFT code, r²SCAN single point with electric field gradients (20 atoms, 140 k-points): 9 s on 16 vCPUs (AMD EPYC).", "Our DFT code, r²SCAN single point (20 atoms, 140 k-points): 15 s on 16 vCPUs (AMD EPYC).", "Together these used 6.4 vCPU-minutes."]}}